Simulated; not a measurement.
{"material": "monolayer InSe on Cu₃Au(111)", "family": "contacts to monolayer semiconductors", "design": {"channel": "InSe", "contact": "Cu3Au", "face": null}, "system": "monolayer InSe on Cu₃Au(111)", "channel": "InSe", "contact": "Cu₃Au", "contact_structure": "L1₂", "contact_face": "(111)", "method": "One unstrained sheet on a slab of the contact, relaxed in r²SCAN+rVV10 by our DFT code, with 0.1 eV of Gaussian smearing, from a structure that the learned potential PET-MAD had chosen and relaxed. The free sheet's HSE06 band edges, with spin–orbit shifts from r²SCAN in VASP, are placed by the electrostatic potential at the sheet's innermost atoms. The values are the cells' weighted mean.", "check_against_measurements": {"summary": "Against published spectra of 18 monolayers on clean conductors (such as those of Bruix et al.), hole barriers were 0.20 eV off (root mean square, and 0.64 at worst), and the change from one channel to another 0.13 eV off, while three monolayer transistors' electron barriers (Xing et al. and Liu et al.) were 0.16 to 0.63 eV under the calculated ones. The change from one contact to another is much less sure: in those spectra it was 0.23 eV off, no better than predicting no change (0.20), and in devices, mostly of thicker flakes that were calculated as one sheet, it was 0.34 eV off against 0.42, a gain that rests on one laboratory's series, with only 5 of 14 large calculated changes measured at half their size or more. One more measured contact gave no result, as its relaxation didn't settle. A later comparison, with one spectrum each of MoSSe, WSSe, PtTe₂, phosphorene, arsenene and PbI₂ (such as that of Sakano et al.), was worse: their hole barriers were 0.38 eV off (0.73 for phosphorene), and a change of channel 0.41 eV, against 0.73 for predicting none. Beyond those, only the dichalcogenides of Mo and W, PtSe₂, InSe and GaSe were compared. The other properties, the metallic compounds and most of the other contacts weren't.", "properties": {"electron barrier": {"bar": "missed, with an error of 0.23 eV in a change of contact in spectra, against 0.20 for predicting no change, though it met the bar in devices and, over all the spectra, for a change of channel", "least_change_taken_as_resolved": "0.45 eV"}, "hole barrier": {"bar": "missed, with an error of 0.23 eV in a change of contact in spectra, against 0.20 for predicting no change, though it met the bar in devices and, over all the spectra, for a change of channel", "least_change_taken_as_resolved": "0.45 eV"}}, "failed": {"a barrier's change between two contacts, against spectra": "an error in a change of 0.23 eV, against a bar of 0.40 and 0.20 for predicting no change, though it beat that against devices"}}, "limits": "This is an ideal, clean and static contact to an undoped sheet, unlike a metal that is evaporated straight onto one. The free sheet's edges are moved rigidly, which leaves out the contact's screening of the gap and the mixing of their states. Barriers read from transistors can be far lower. Only pure Fe, Co and Ni have spin, and no charge density wave is looked for, though a contact's free top layer can relax into one. The sheet can shift one thin slab's work function by up to about 0.3 eV.", "caution": "Some of these results are doubtful; see the notes after them.", "definitions": "The electron barrier is the sheet's conduction edge less the Fermi level, and the hole barrier the Fermi level less its valence edge. The spacing is between the two facing planes of atoms. The work of separation parts the two without letting either relax.", "free_sheet": {"structure": "GaSe type", "lattice_A": [4.007, 4.007], "ionisation_energy_eV": 6.473, "electron_affinity_eV": 4.061}, "values": {"electron_barrier_eV": 0.288, "hole_barrier_eV": 2.124, "work_function_of_slab_underside_eV": 4.955, "vacuum_level_change_on_adding_sheet_eV": -0.539, "rigid_work_of_separation_J_per_m2": 0.667, "spacing_between_outer_planes_A": 2.532}, "cells": [{"contact_thickness": "5 planes", "contact_strains": [0.0085, 0.0085], "area_A2": 97.34, "weight": 0.5, "values": {"electron_barrier_eV": 0.271, "hole_barrier_eV": 2.141, "work_function_of_slab_underside_eV": 4.933, "vacuum_level_change_on_adding_sheet_eV": -0.533, "rigid_work_of_separation_J_per_m2": 0.69, "spacing_between_outer_planes_A": 2.521}, "largest_force_eV_per_A": 0.021, "structure_from_learned_potential": {"cell_A": [[-2.004, 10.411, 0.0], [-8.014, -6.941, 0.0], [0.0, 0.0, 30.624]], "symbols": ["In", "In", "Se", "Se", "In", "In", "Se", "Se", "In", "In", "Se", "Se", "In", "In", "Se", "Se", "In", "In", "Se", "Se", "In", "In", "Se", "Se", "In", "In", "Se", "Se", "Au", "Au", "Au", "Au", "Cu", "Cu", "Cu", "Cu", "Cu", "Cu", "Cu", "Cu", "Cu", "Cu", "Cu", "Cu", "Au", "Au", "Au", "Au", "Cu", "Cu", "Cu", "Cu", "Cu", "Cu", "Cu", "Cu", "Cu", "Cu", "Cu", "Cu", "Au", "Au", "Au", "Au", "Cu", "Cu", "Cu", "Cu", "Cu", "Cu", "Cu", "Cu", "Cu", "Cu", "Cu", "Cu", "Au", "Au", "Au", "Au", "Cu", "Cu", "Cu", "Cu", "Cu", "Cu", "Cu", "Cu", "Cu", "Cu", "Cu", "Cu", "Au", "Au", "Au", "Au", "Cu", "Cu", "Cu", "Cu", "Cu", "Cu", "Cu", "Cu", "Cu", "Cu", "Cu", "Cu"], "positions_A": [[-7.78, 4.853, 22.337], [-7.767, 4.869, 19.536], [-7.784, 7.175, 23.578], [-7.871, 7.144, 18.121], [-9.805, 8.308, 22.299], [-9.865, 8.295, 19.469], [-9.764, 10.629, 23.562], [-9.762, 10.608, 18.096], [-5.778, 8.305, 22.265], [-5.784, 8.238, 19.42], [-5.814, 10.6, 23.585], [-5.725, 10.542, 18.055], [-7.771, 11.778, 22.243], [-7.726, 11.75, 19.399], [-7.774, 14.074, 23.565], [-7.791, 14.143, 18.15], [-1.778, 8.291, 22.321], [-1.758, 8.224, 19.509], [-1.771, 10.613, 23.594], [-1.78, 10.596, 18.332], [-3.8, 11.785, 22.37], [-3.837, 11.725, 19.566], [-3.778, 14.108, 23.624], [-3.828, 13.98, 18.127], [-5.769, 15.261, 22.315], [-5.762, 15.235, 19.496], [-5.798, 17.57, 23.596], [-5.734, 17.52, 18.073], [-0.999, 5.21, 15.612], [-5.022, 1.746, 15.609], [-0.009, 0.002, 15.669], [-3.997, -3.475, 15.61], [-9.555, 0.86, 15.558], [-5.557, 4.327, 15.665], [-8.594, -4.353, 15.562], [-4.559, -0.87, 15.6], [-6.998, -0.027, 15.652], [-2.963, 3.425, 15.619], [-5.975, -5.246, 15.544], [-1.955, -1.79, 15.571], [-7.5, 2.673, 15.538], [-3.48, 6.129, 15.624], [-6.488, -2.579, 15.641], [-2.515, 0.892, 15.6], [-8.014, 1.157, 13.486], [-4.007, 4.627, 13.486], [-7.012, -4.049, 13.486], [-3.005, -0.578, 13.486], [-8.515, 3.76, 13.489], [-4.508, 7.23, 13.489], [-7.513, -1.446, 13.489], [-3.506, 2.024, 13.489], [-6.011, 2.892, 13.489], [-2.004, 6.362, 13.489], [-5.009, -2.314, 13.489], [-1.002, 1.157, 13.489], [-6.512, 5.495, 13.489], [-2.504, 8.965, 13.489], [-5.51, 0.289, 13.489], [-1.503, 3.76, 13.489], [-7.012, 4.049, 11.343], [-3.005, 7.519, 11.343], [-6.011, -1.157, 11.343], [-2.004, 2.314, 11.343], [-5.51, -3.76, 11.349], [-1.503, -0.289, 11.349], [-6.512, 1.446, 11.349], [-2.504, 4.916, 11.349], [-5.009, 5.784, 11.349], [-9.016, 2.314, 11.349], [-4.007, 0.578, 11.349], [-8.014, -2.892, 11.349], [-3.506, -2.024, 11.349], [-7.513, -5.495, 11.349], [-4.508, 3.181, 11.349], [-8.515, -0.289, 11.349], [-4.007, -3.47, 9.231], [0.0, 0.0, 9.231], [-5.009, 1.735, 9.231], [-1.002, 5.205, 9.231], [-4.508, -0.868, 9.186], [-8.515, -4.338, 9.186], [-5.51, 4.338, 9.186], [-9.517, 0.868, 9.186], [-2.004, -1.735, 9.186], [-6.011, -5.205, 9.186], [-3.005, 3.47, 9.186], [-7.012, 0.0, 9.186], [-2.504, 0.868, 9.186], [-6.512, -2.603, 9.186], [-3.506, 6.073, 9.186], [-7.513, 2.603, 9.186], [-3.005, -0.578, 7.0], [-7.012, -4.049, 7.0], [-4.007, 4.627, 7.0], [-8.014, 1.157, 7.0], [-3.506, 2.024, 7.096], [-7.513, -1.446, 7.096], [-4.508, 7.23, 7.096], [-8.515, 3.76, 7.096], [-1.002, 1.157, 7.096], [-5.009, -2.314, 7.096], [-2.004, 6.362, 7.096], [-6.011, 2.892, 7.096], [-1.503, 3.76, 7.096], [-5.51, 0.289, 7.096], [-2.504, 8.965, 7.096], [-6.512, 5.495, 7.096]]}, "structure_after_dft": {"cell_A": [[-2.004, 10.411, 0.0], [-8.014, -6.941, 0.0], [0.0, 0.0, 30.624]], "symbols": ["In", "In", "Se", "Se", "In", "In", "Se", "Se", "In", "In", "Se", "Se", "In", "In", "Se", "Se", "In", "In", "Se", "Se", "In", "In", "Se", "Se", "In", "In", "Se", "Se", "Au", "Au", "Au", "Au", "Cu", "Cu", "Cu", "Cu", "Cu", "Cu", "Cu", "Cu", "Cu", "Cu", "Cu", "Cu", "Au", "Au", "Au", "Au", "Cu", "Cu", "Cu", "Cu", "Cu", "Cu", "Cu", "Cu", "Cu", "Cu", "Cu", "Cu", "Au", "Au", "Au", "Au", "Cu", "Cu", "Cu", "Cu", "Cu", "Cu", "Cu", "Cu", "Cu", "Cu", "Cu", "Cu", "Au", "Au", "Au", "Au", "Cu", "Cu", "Cu", "Cu", "Cu", "Cu", "Cu", "Cu", "Cu", "Cu", "Cu", "Cu", "Au", "Au", "Au", "Au", "Cu", "Cu", "Cu", "Cu", "Cu", "Cu", "Cu", "Cu", "Cu", "Cu", "Cu", "Cu"], "positions_A": [[-7.775, 4.832, 22.295], [-7.754, 4.882, 19.51], [-7.788, 7.158, 23.531], [-7.844, 7.152, 18.095], [-9.799, 8.298, 22.248], [-9.841, 8.3, 19.444], [-9.766, 10.611, 23.523], [-9.754, 10.622, 18.092], [-5.784, 8.285, 22.224], [-5.773, 8.263, 19.41], [-5.802, 10.587, 23.529], [-5.752, 10.568, 18.043], [-7.772, 11.765, 22.219], [-7.737, 11.771, 19.409], [-7.772, 14.061, 23.533], [-7.792, 14.14, 18.122], [-1.775, 8.28, 22.282], [-1.76, 8.224, 19.492], [-1.773, 10.604, 23.542], [-1.778, 10.603, 18.315], [-3.793, 11.767, 22.303], [-3.849, 11.762, 19.515], [-3.775, 14.091, 23.554], [-3.82, 14.025, 18.086], [-5.776, 15.241, 22.268], [-5.767, 15.257, 19.467], [-5.799, 17.553, 23.542], [-5.736, 17.543, 18.042], [-0.997, 5.214, 15.603], [-5.013, 1.74, 15.6], [-0.003, 0.001, 15.648], [-4.001, -3.477, 15.602], [-9.568, 0.861, 15.549], [-5.549, 4.327, 15.638], [-8.567, -4.35, 15.559], [-4.558, -0.871, 15.588], [-6.994, -0.021, 15.633], [-2.967, 3.43, 15.598], [-5.971, -5.251, 15.539], [-1.969, -1.77, 15.572], [-7.501, 2.657, 15.544], [-3.484, 6.123, 15.606], [-6.489, -2.568, 15.616], [-2.498, 0.905, 15.583], [-8.014, 1.157, 13.484], [-4.007, 4.627, 13.484], [-7.012, -4.049, 13.484], [-3.005, -0.578, 13.484], [-8.515, 3.76, 13.479], [-4.508, 7.23, 13.479], [-7.513, -1.446, 13.479], [-3.506, 2.024, 13.479], [-6.011, 2.892, 13.479], [-2.004, 6.362, 13.479], [-5.009, -2.314, 13.479], [-1.002, 1.157, 13.479], [-6.512, 5.495, 13.479], [-2.504, 8.965, 13.479], [-5.51, 0.289, 13.479], [-1.503, 3.76, 13.479], [-7.012, 4.049, 11.352], [-3.005, 7.519, 11.352], [-6.011, -1.157, 11.352], [-2.004, 2.314, 11.352], [-5.51, -3.76, 11.363], [-1.503, -0.289, 11.363], [-6.512, 1.446, 11.363], [-2.504, 4.916, 11.363], [-5.009, 5.784, 11.363], [-9.016, 2.314, 11.363], [-4.007, 0.578, 11.363], [-8.014, -2.892, 11.363], [-3.506, -2.024, 11.363], [-7.513, -5.495, 11.363], [-4.508, 3.181, 11.363], [-8.515, -0.289, 11.363], [-4.007, -3.47, 9.259], [0.0, 0.0, 9.259], [-5.009, 1.735, 9.259], [-1.002, 5.205, 9.259], [-4.508, -0.868, 9.218], [-8.515, -4.338, 9.218], [-5.51, 4.338, 9.218], [-9.517, 0.868, 9.218], [-2.004, -1.735, 9.218], [-6.011, -5.205, 9.218], [-3.005, 3.47, 9.218], [-7.012, 0.0, 9.218], [-2.504, 0.868, 9.218], [-6.512, -2.603, 9.218], [-3.506, 6.073, 9.218], [-7.513, 2.603, 9.218], [-3.005, -0.578, 7.05], [-7.012, -4.049, 7.05], [-4.007, 4.627, 7.05], [-8.014, 1.157, 7.05], [-3.506, 2.024, 7.133], [-7.513, -1.446, 7.133], [-4.508, 7.23, 7.133], [-8.515, 3.76, 7.133], [-1.002, 1.157, 7.133], [-5.009, -2.314, 7.133], [-2.004, 6.362, 7.133], [-6.011, 2.892, 7.133], [-1.503, 3.76, 7.133], [-5.51, 0.289, 7.133], [-2.504, 8.965, 7.133], [-6.512, 5.495, 7.133]]}}, {"contact_thickness": "6 planes", "contact_strains": [0.0085, 0.0085], "area_A2": 97.34, "weight": 0.5, "values": {"electron_barrier_eV": 0.306, "hole_barrier_eV": 2.106, "work_function_of_slab_underside_eV": 4.977, "vacuum_level_change_on_adding_sheet_eV": -0.545, "rigid_work_of_separation_J_per_m2": 0.643, "spacing_between_outer_planes_A": 2.543}, "largest_force_eV_per_A": 0.02, "structure_from_learned_potential": {"cell_A": [[-2.004, 10.411, 0.0], [-8.014, -6.941, 0.0], [0.0, 0.0, 32.766]], "symbols": ["In", "In", "Se", "Se", "In", "In", "Se", "Se", "In", "In", "Se", "Se", "In", "In", "Se", "Se", "In", "In", "Se", "Se", "In", "In", "Se", "Se", "In", "In", "Se", "Se", "Au", "Au", "Au", "Au", "Cu", "Cu", "Cu", "Cu", "Cu", "Cu", "Cu", "Cu", "Cu", "Cu", "Cu", "Cu", "Au", "Au", "Au", "Au", "Cu", "Cu", "Cu", "Cu", "Cu", "Cu", "Cu", "Cu", "Cu", "Cu", "Cu", "Cu", "Au", "Au", "Au", "Au", "Cu", "Cu", "Cu", "Cu", "Cu", "Cu", "Cu", "Cu", "Cu", "Cu", "Cu", "Cu", "Au", "Au", "Au", "Au", "Cu", "Cu", "Cu", "Cu", "Cu", "Cu", "Cu", "Cu", "Cu", "Cu", "Cu", "Cu", "Au", "Au", "Au", "Au", "Cu", "Cu", "Cu", "Cu", "Cu", "Cu", "Cu", "Cu", "Cu", "Cu", "Cu", "Cu", "Au", "Au", "Au", "Au", "Cu", "Cu", "Cu", "Cu", "Cu", "Cu", "Cu", "Cu", "Cu", "Cu", "Cu", "Cu"], "positions_A": [[-14.832, -4.18, 24.477], [-14.876, -4.208, 21.668], [-14.796, -1.875, 25.766], [-14.837, -1.948, 20.226], [-16.795, -0.73, 24.47], [-16.781, -0.748, 21.653], [-16.833, 1.594, 25.725], [-16.767, 1.552, 20.287], [-12.812, -0.723, 24.444], [-12.863, -0.724, 21.608], [-12.777, 1.592, 25.727], [-12.758, 1.619, 20.288], [-14.801, 2.73, 24.484], [-14.785, 2.678, 21.682], [-14.819, 5.06, 25.732], [-14.807, 5.046, 20.494], [-8.802, -0.726, 24.4], [-8.841, -0.782, 21.557], [-8.809, 1.569, 25.725], [-8.793, 1.539, 20.217], [-10.783, 2.76, 24.429], [-10.744, 2.782, 21.597], [-10.78, 5.05, 25.758], [-10.826, 5.154, 20.307], [-12.787, 6.237, 24.522], [-12.798, 6.265, 21.724], [-12.799, 8.568, 25.743], [-12.902, 8.5, 20.237], [-0.98, 5.204, 17.771], [-5.011, 1.74, 17.826], [-0.004, -0.004, 17.773], [-4.012, -3.468, 17.775], [-9.554, 0.862, 17.786], [-5.585, 4.325, 17.74], [-8.571, -4.36, 17.803], [-4.561, -0.877, 17.7], [-6.96, -0.049, 17.708], [-2.975, 3.456, 17.745], [-5.971, -5.26, 17.772], [-1.995, -1.766, 17.811], [-7.512, 2.631, 17.733], [-3.48, 6.112, 17.762], [-6.49, -2.558, 17.814], [-2.486, 0.942, 17.702], [-8.014, 1.157, 15.642], [-4.007, 4.627, 15.642], [-7.012, -4.049, 15.642], [-3.005, -0.578, 15.642], [-8.515, 3.76, 15.65], [-4.508, 7.23, 15.65], [-7.513, -1.446, 15.65], [-3.506, 2.024, 15.65], [-6.011, 2.892, 15.65], [-2.004, 6.362, 15.65], [-5.009, -2.314, 15.65], [-1.002, 1.157, 15.65], [-6.512, 5.495, 15.65], [-2.504, 8.965, 15.65], [-5.51, 0.289, 15.65], [-1.503, 3.76, 15.65], [-7.012, 4.049, 13.501], [-3.005, 7.519, 13.501], [-6.011, -1.157, 13.501], [-2.004, 2.314, 13.501], [-5.51, -3.76, 13.5], [-1.503, -0.289, 13.5], [-6.512, 1.446, 13.5], [-2.504, 4.916, 13.5], [-5.009, 5.784, 13.5], [-9.016, 2.314, 13.5], [-4.007, 0.578, 13.5], [-8.014, -2.892, 13.5], [-3.506, -2.024, 13.5], [-7.513, -5.495, 13.5], [-4.508, 3.181, 13.5], [-8.515, -0.289, 13.5], [-4.007, -3.47, 11.346], [0.0, 0.0, 11.346], [-5.009, 1.735, 11.346], [-1.002, 5.205, 11.346], [-4.508, -0.868, 11.349], [-8.515, -4.338, 11.349], [-5.51, 4.338, 11.349], [-9.517, 0.868, 11.349], [-2.004, -1.735, 11.349], [-6.011, -5.205, 11.349], [-3.005, 3.47, 11.349], [-7.012, 0.0, 11.349], [-2.504, 0.868, 11.349], [-6.512, -2.603, 11.349], [-3.506, 6.073, 11.349], [-7.513, 2.603, 11.349], [-3.005, -0.578, 9.229], [-7.012, -4.049, 9.229], [-4.007, 4.627, 9.229], [-8.014, 1.157, 9.229], [-3.506, 2.024, 9.185], [-7.513, -1.446, 9.185], [-4.508, 7.23, 9.185], [-8.515, 3.76, 9.185], [-1.002, 1.157, 9.185], [-5.009, -2.314, 9.185], [-2.004, 6.362, 9.185], [-6.011, 2.892, 9.185], [-1.503, 3.76, 9.185], [-5.51, 0.289, 9.185], [-2.504, 8.965, 9.185], [-6.512, 5.495, 9.185], [-2.004, 2.314, 7.0], [-6.011, -1.157, 7.0], [-3.005, 7.519, 7.0], [-7.012, 4.049, 7.0], [-2.504, 4.916, 7.095], [-6.512, 1.446, 7.095], [-1.503, -0.289, 7.095], [-5.51, -3.76, 7.095], [-8.014, -2.892, 7.095], [-4.007, 0.578, 7.095], [-9.016, 2.314, 7.095], [-5.009, 5.784, 7.095], [-8.515, -0.289, 7.095], [-4.508, 3.181, 7.095], [-7.513, -5.495, 7.095], [-3.506, -2.024, 7.095]]}, "structure_after_dft": {"cell_A": [[-2.004, 10.411, 0.0], [-8.014, -6.941, 0.0], [0.0, 0.0, 32.766]], "symbols": ["In", "In", "Se", "Se", "In", "In", "Se", "Se", "In", "In", "Se", "Se", "In", "In", "Se", "Se", "In", "In", "Se", "Se", "In", "In", "Se", "Se", "In", "In", "Se", "Se", "Au", "Au", "Au", "Au", "Cu", "Cu", "Cu", "Cu", "Cu", "Cu", "Cu", "Cu", "Cu", "Cu", "Cu", "Cu", "Au", "Au", "Au", "Au", "Cu", "Cu", "Cu", "Cu", "Cu", "Cu", "Cu", "Cu", "Cu", "Cu", "Cu", "Cu", "Au", "Au", "Au", "Au", "Cu", "Cu", "Cu", "Cu", "Cu", "Cu", "Cu", "Cu", "Cu", "Cu", "Cu", "Cu", "Au", "Au", "Au", "Au", "Cu", "Cu", "Cu", "Cu", "Cu", "Cu", "Cu", "Cu", "Cu", "Cu", "Cu", "Cu", "Au", "Au", "Au", "Au", "Cu", "Cu", "Cu", "Cu", "Cu", "Cu", "Cu", "Cu", "Cu", "Cu", "Cu", "Cu", "Au", "Au", "Au", "Au", "Cu", "Cu", "Cu", "Cu", "Cu", "Cu", "Cu", "Cu", "Cu", "Cu", "Cu", "Cu"], "positions_A": [[-14.8, -4.186, 24.448], [-14.866, -4.186, 21.656], [-14.777, -1.871, 25.714], [-14.821, -1.929, 20.216], [-16.784, -0.725, 24.44], [-16.77, -0.737, 21.64], [-16.812, 1.595, 25.699], [-16.749, 1.564, 20.273], [-12.795, -0.713, 24.4], [-12.834, -0.724, 21.59], [-12.763, 1.594, 25.69], [-12.748, 1.62, 20.274], [-14.787, 2.738, 24.453], [-14.767, 2.685, 21.667], [-14.793, 5.062, 25.707], [-14.794, 5.059, 20.485], [-8.783, -0.732, 24.38], [-8.792, -0.756, 21.567], [-8.789, 1.57, 25.684], [-8.778, 1.554, 20.22], [-10.768, 2.756, 24.398], [-10.74, 2.778, 21.589], [-10.77, 5.049, 25.711], [-10.796, 5.133, 20.278], [-12.776, 6.229, 24.467], [-12.757, 6.277, 21.682], [-12.79, 8.56, 25.692], [-12.844, 8.53, 20.239], [-0.991, 5.202, 17.755], [-5.007, 1.734, 17.795], [0.002, -0.005, 17.755], [-4.011, -3.466, 17.753], [-9.554, 0.862, 17.764], [-5.557, 4.326, 17.724], [-8.562, -4.352, 17.766], [-4.567, -0.877, 17.684], [-6.974, -0.035, 17.697], [-2.97, 3.437, 17.711], [-5.974, -5.254, 17.741], [-1.987, -1.765, 17.781], [-7.499, 2.644, 17.713], [-3.482, 6.115, 17.739], [-6.495, -2.558, 17.78], [-2.49, 0.922, 17.692], [-8.014, 1.157, 15.631], [-4.007, 4.627, 15.631], [-7.012, -4.049, 15.631], [-3.005, -0.578, 15.631], [-8.515, 3.76, 15.632], [-4.508, 7.23, 15.632], [-7.513, -1.446, 15.632], [-3.506, 2.024, 15.632], [-6.011, 2.892, 15.632], [-2.004, 6.362, 15.632], [-5.009, -2.314, 15.632], [-1.002, 1.157, 15.632], [-6.512, 5.495, 15.632], [-2.504, 8.965, 15.632], [-5.51, 0.289, 15.632], [-1.503, 3.76, 15.632], [-7.012, 4.049, 13.509], [-3.005, 7.519, 13.509], [-6.011, -1.157, 13.509], [-2.004, 2.314, 13.509], [-5.51, -3.76, 13.51], [-1.503, -0.289, 13.51], [-6.512, 1.446, 13.51], [-2.504, 4.916, 13.51], [-5.009, 5.784, 13.51], [-9.016, 2.314, 13.51], [-4.007, 0.578, 13.51], [-8.014, -2.892, 13.51], [-3.506, -2.024, 13.51], [-7.513, -5.495, 13.51], [-4.508, 3.181, 13.51], [-8.515, -0.289, 13.51], [-4.007, -3.47, 11.377], [0.0, 0.0, 11.377], [-5.009, 1.735, 11.377], [-1.002, 5.205, 11.377], [-4.508, -0.868, 11.384], [-8.515, -4.338, 11.384], [-5.51, 4.338, 11.384], [-9.517, 0.868, 11.384], [-2.004, -1.735, 11.384], [-6.011, -5.205, 11.384], [-3.005, 3.47, 11.384], [-7.012, 0.0, 11.384], [-2.504, 0.868, 11.384], [-6.512, -2.603, 11.384], [-3.506, 6.073, 11.384], [-7.513, 2.603, 11.384], [-3.005, -0.578, 9.281], [-7.012, -4.049, 9.281], [-4.007, 4.627, 9.281], [-8.014, 1.157, 9.281], [-3.506, 2.024, 9.24], [-7.513, -1.446, 9.24], [-4.508, 7.23, 9.24], [-8.515, 3.76, 9.24], [-1.002, 1.157, 9.24], [-5.009, -2.314, 9.24], [-2.004, 6.362, 9.24], [-6.011, 2.892, 9.24], [-1.503, 3.76, 9.24], [-5.51, 0.289, 9.24], [-2.504, 8.965, 9.24], [-6.512, 5.495, 9.24], [-2.004, 2.314, 7.067], [-6.011, -1.157, 7.067], [-3.005, 7.519, 7.067], [-7.012, 4.049, 7.067], [-2.504, 4.916, 7.158], [-6.512, 1.446, 7.158], [-1.503, -0.289, 7.158], [-5.51, -3.76, 7.158], [-8.014, -2.892, 7.158], [-4.007, 0.578, 7.158], [-9.016, 2.314, 7.158], [-5.009, 5.784, 7.158], [-8.515, -0.289, 7.158], [-4.508, 3.181, 7.158], [-7.513, -5.495, 7.158], [-3.506, -2.024, 7.158]]}}], "notes_on_the_results": {"notes": ["some of the sheet's atoms lie about a bond's length from the contact's, so mixed states may lie in its gap"]}, "run_times": ["starting structure from the learned potential PET-MAD, 2 runs (108 to 124 atoms): 79 to 91 s each on 16 vCPUs (AMD EPYC).", "r²SCAN+rVV10 relaxation in our DFT code, 2 runs (108 to 124 atoms): 486 to 1,255 s each on 60 vCPUs (AMD EPYC, Intel Xeon).", "r²SCAN+rVV10 single point in our DFT code, 2 runs (108 to 124 atoms): 392 to 437 s each on 60 vCPUs (AMD EPYC).", "r²SCAN+rVV10 single points on the whole and its two parts in our DFT code, 2 runs (108 to 124 atoms): 488 to 736 s each on 60 vCPUs (AMD EPYC, Intel Xeon)."]}